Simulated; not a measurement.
{"formula": "Ca8AgZn2", "space_group": "C2/m", "property": "magnetic moments under pressure", "method": {"name": "r²SCAN, from cells of slightly less and more volume with the shape and atoms relaxed, at 0 K", "program": "dft", "known_error": "In our tests of r²SCAN on three strongly magnetic metals, the net moment's fall with pressure was within 12% of the measured one in two of them, but three times too small in YFe₂, and in 29 crystals whose d ln m/d ln V was 1 or more, another meta-GGA found no magnetic order in half, and typically differed by a factor of two in the rest."}, "caution": "The crystal's structure or ground state is in some doubt; see the notes after the results.", "values": {"log_moment_slope_with_log_volume": -0.6, "hydrostatic_bulk_modulus_GPa": 23.9}, "structure": {"cell": {"a": 18.903, "b": 5.292, "c": 7.384, "beta": 106.96}, "sites": [["Ca", "4i", 0.0951, 0, 0.4509], ["Ca", "4i", 0.1682, 0, 0.9687], ["Ca", "4i", 0.2949, 0, 0.682], ["Ca", "4i", 0.4671, 0, 0.2095], ["Ag", "2a", 0, 0, 0], ["Zn", "4i", 0.3154, 0, 0.2877]], "relaxed_in": "r²SCAN", "starting_structure": "a calculated one from the Alexandria database"}, "ground_state": {"method": "r²SCAN", "program": "dft", "energy_above_hull_meV_per_atom": 35, "magnetic_order": "ferromagnetic", "kind_of_order_is_decided_in_this_method": false}, "notes_on_the_results": {"notes": ["With 2% less and more volume (steps of 0.02 in ln V), and the shape and atoms relaxed, in the same magnetic order, the pressure changes by +0.50 and −0.46 GPa, which is a bulk modulus of 23.9 GPa. Each 1% of volume changes a by 0.45%, b by 0.25% and c by 0.26%, and the angles too.", "The integral of the spin density's size, which is 0.08 μB per atom, changes by +1.22% when squeezed and by −1.19% when stretched, so d ln m/d ln V is −0.60. The net moment changes by +0.023 and −0.020 μB per formula unit.", "The remaining notes are on the crystal's structure and ground state.", "The magnetic order is undecided, since a rougher run with opposed spins, which are slight within the atomic spheres, ended near or below parallel spins and wasn't followed up. DFT often gives a metal weak moments that the real one lacks, so this one's may not be real."]}, "run_times": {"this_property": ["r²SCAN relaxation in a fixed cell, 7 runs (11 atoms, 240 k-points, spin-polarised): from 83 s (1 step) to 3.2 min (3 steps) on 16 vCPUs (Intel Xeon), summing to 16 min."]}}